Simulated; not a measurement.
{"formula": "Fe2CrSi", "space_group": "Fm-3m", "property": "relaxed structure and formation energy", "method": {"name": "r²SCAN", "program": "dft", "known_error": "On alloys and other crystals with few anions or none in our tests, it missed measured formation enthalpies by 0.05 eV per atom and volumes by 1.5% on average. Its competing phases and elements may have used any of our builds. Put on one zero, their energies agreed within 0.13 meV per atom in nine of ten, but about one magnetic run in fifty ended in another state."}, "notes": ["The hull is built from a list of measured and predicted phases of these elements, in the same method. Most of those were relaxed by a learned potential and then loosely by DFT, which in a few left the potential's cell as it was.", "In our tests the cohesive energies of 22 transition metals missed by 0.4 eV per atom on average, and a compound carries its elements' errors in proportion.", "Our list of phases has no other structure of this formula, so none was compared.", "The relaxed crystal is itself among the listed phases, one from the Materials Project.", "r²SCAN puts the magnetic metals Cr, Fe and Co too low in energy beside many of their compounds, so one that has been made can seem unstable, most of all where that element is among its competing phases. In our tests, the formation energies of CoSb, Co₂P, Zr₂Co, HfCo₂, FeGe, FeSi and Cr₃Si lay about 0.1 to 0.2 eV per atom above measured ones, but those of Pt's alloys with Cr or Fe (CrPt₃, FePt, FePt₃ and Fe₃Pt) lay about as far below.", "Its gap is called direct or indirect in the zone of the magnetic cell, which is twice as large as the crystal's primitive cell and folds its bands.", "In an intermetallic compound, boride, carbide or silicide of a transition metal, the gap in r²SCAN can be too wide as well as too narrow.", "r²SCAN can choose the wrong magnetic order, or give one to a crystal that really has none."], "caution": "Some of these results are doubtful; see the notes after them.", "values": {"formation_energy_eV_per_atom": -0.077, "energy_above_hull_meV_per_atom": 121, "cohesive_energy_eV_per_atom": 4.45, "band_gap_eV": 0.32, "gap_is_direct": false, "least_direct_gap_eV": 0.42, "density_g_per_cm3": 7.36, "volume_Å3_per_atom": 10.82, "magnetic_order": "antiferromagnetic", "kind_of_order_is_decided_in_this_method": true, "net_moment_μB_per_formula_unit": 0.0, "dimensions_of_bonding": 3, "is_polar": false, "nearest_neighbours_Å": {"Fe–Cr": 2.41, "Fe–Si": 2.41}, "neighbours": {"Fe": "4 Cr at 2.41 Å, 4 Si at 2.41 Å and 6 Fe at 2.79 Å", "Cr": "8 Fe at 2.41 Å and 6 Si at 2.79 Å", "Si": "8 Fe at 2.41 Å and 6 Cr at 2.79 Å"}, "shortest_distances_of_other_pairs_Å": {"Cr–Cr": 3.94, "Si–Si": 3.94}, "lowest_mixture_of_other_formulas": [{"formula": "Fe3Si", "space_group": "Pm-3n", "share_of_atoms": 0.667, "formation_energy_eV_per_atom": -0.217, "structure_is_from": "our own calculations"}, {"formula": "Cr3Si", "space_group": "Pm-3n", "share_of_atoms": 0.333, "formation_energy_eV_per_atom": -0.161, "structure_is_from": "the Materials Project"}], "energy_above_that_mixture_meV_per_atom": 121}, "measured": ["Measured: saturation moment per atom 0.525 μB (polycrystal, 5 K, SQUID magnetometry)."], "structure": {"cell": {"a": 5.573}, "sites": [["Fe", "8c", 0.25, 0.25, 0.25], ["Cr", "4a", 0, 0, 0], ["Si", "4b", 0.5, 0.5, 0.5]], "relaxed_in": "r²SCAN", "before_relaxation": {"source": "a calculated one from the Materials Cloud three-dimensional crystals database, as copied in the data set Massive Atomic Diversity", "space_group": "Fm-3m", "cell": {"a": 5.528}, "sites": [["Fe", "8c", 0.25, 0.25, 0.25], ["Cr", "4a", 0, 0, 0], ["Si", "4b", 0.5, 0.5, 0.5]]}}, "notes_on_the_results": {"notes": ["A learned potential took the first steps in at least one of the crystal's relaxations, and DFT finished the one that gave this structure. The crystal may be unstable against a distortion of lower symmetry.", "The formation energy is relative to ferromagnetic bcc Fe, antiferromagnetic bcc Cr and diamond Si.", "The Fe₃Si in the mixture lies 15 meV per atom below a measured form, which is in space group Fm-3m (COD 9015475).", "In its magnetic order, a distortion shifts atoms by up to 0.02 Å, which is averaged out in the structure that is given.", "The search for the ground state also went on from the structure and moments of another calculation of this crystal, which had ended lower than its usual starts, and whose times aren't counted here. That calculation began from its own structure, in space group Fm-3m, which may have been a measured one."]}, "run_times": {"relaxation_and_ground_state": ["r²SCAN single point, 23 runs: from 4 s (4 atoms, 1,024 k-points, spin-polarised) to 71 s (8 atoms, 2,744 k-points, spin-polarised) on 4 vCPUs, summing to 5.0 min.", "r²SCAN relaxation, 3 runs (spin-polarised): from 6 s (4 atoms, 1,024 k-points, 4 steps) to 10 s (8 atoms, 480 k-points, 6 steps) on 16 vCPUs, summing to 25 s.", "r²SCAN relaxation, 7 runs (spin-polarised): from 9 s (4 atoms, 432 k-points, 6 steps) to 2.4 min (8 atoms, 2,744 k-points, 6 steps) on 4 vCPUs, summing to 4.2 min.", "r²SCAN single point (8 atoms, 972 k-points, spin-polarised): 36 s on 16 vCPUs (AMD EPYC).", "r²SCAN single point with band energies, 2 runs (8 atoms, 500 k-points, spin-polarised): 38 s (bands at 155 k-points) and 42 s (bands at 15 k-points) on 4 vCPUs (Intel Xeon).", "Together these used 58 vCPU-minutes."]}}